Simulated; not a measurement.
{"formula": "LaCoNiP2", "space_group": "I-4m2", "property": "magnetocrystalline anisotropy and orbital moments", "method": {"name": "r²SCAN with spin–orbit coupling, in the projected form, by second variation, summed by tetrahedra", "program": "dft", "known_error": "On 20 ferromagnetic metals in our tests, given their measured structures and orders, it had the measured easy direction for 16 and the anisotropy constant within a factor of two for 10, but another order can reverse its sign. r²SCAN has no unique form for spins that can tilt. On 60 random magnets with small cells, in the DFT code but with smearing, older PAW data and coarser k-meshes, the spin–orbit part in its multicollinear form, which we trust less, differed from the projected form's by a median of 21%, and had the other sign for 6. In the projected form, second variation came within 10% of self-consistent runs for 56 of the 58 of those that had both."}, "notes": ["The anisotropy field is 2K/M, the magnetic hardness is √(K/μ₀M²), and the bound on the energy product is for a coercivity as large as that field.", "The anisotropy is for 0 K, and includes the dipolar energy. We haven't tested the orbital moments against measurements.", "The remaining notes are on the crystal's structure and ground state.", "r²SCAN puts the magnetic metals Cr, Fe and Co too low in energy beside many of their compounds, so one that has been made can seem unstable, most of all where that element is among its competing phases.", "r²SCAN can give a metal moments that are too large, or that the real one lacks, and can choose the wrong order."], "values": {"anisotropy_constant_MJ_per_m3": 0.14, "anisotropy_energy_meV_per_magnetic_atom": 0.072, "easy_axis": "c", "direction_is_clear_of_the_k_point_error": true, "anisotropy_field_T": 1.4, "magnetic_hardness_parameter": 1.69, "bound_on_the_energy_product_kJ_per_m3": 13, "spin_magnetisation_T": 0.25, "orbital_moments_μB": {"spins along c": {"La": 0.006, "Co": 0.049, "Ni": 0.022}, "spins along a": {"La": 0.005, "Co": 0.042, "Ni": 0.011}}}, "structure": {"cell": {"a": 3.809, "c": 11.115}, "sites": [["La", "2a", 0, 0, 0], ["Co", "2c", 0, 0.5, 0.25], ["Ni", "2d", 0, 0.5, 0.75], ["P", "4e", 0, 0, 0.3554]], "relaxed_in": "r²SCAN", "starting_structure": "a calculated one from the Alexandria database"}, "ground_state": {"method": "r²SCAN", "program": "dft", "energy_above_hull_meV_per_atom": 10, "magnetic_order": "ferromagnetic"}, "notes_on_the_results": {"notes": ["Spin–orbit coupling is added to the collinear state by second variation. In r²SCAN the spin moments within atomic spheres are La 0.04, Co 1.21, Ni 0.38, P 0.04 μB. The magnetic atoms are taken to be those of Co.", "The easy axis is c. Spins at right angles to it, along a, cost 0.072 meV per magnetic atom more, so K = 0.143 MJ/m³, to within about 0.018 from the k-points and how they are summed.", "In meV per magnetic atom, the energy along a less that along c is made of +0.062 from spin–orbit coupling in second variation with smearing, +0.018 from removing the smearing and −0.008 from the dipolar fields between the atoms (without a sample's shape). Half the change in each element's spin–orbit energy is La −0.035, Co +0.074, Ni +0.020, P +0.001. That splits what two elements cause together equally between them, and would add up to the first part if second order were exact.", "Orbital moments are means over a site's atoms, projected on orthogonalised (Löwdin) atomic orbitals, in second variation, and positive where parallel to the atom's spin.", "The dipolar part is summed over the spin density of the run without spin–orbit coupling. It leaves out each atom's field on itself, taking an atom to be all the points that lie nearest to it. With touching spheres as the atoms, it would be −0.009 meV per magnetic atom, in place of −0.008.", "In its projected form, r²SCAN sees the spin density only along the direction that is being tested, so a tilt of the spins away from that direction has no exchange field.", "The finest k-mesh has 4,096 points. The directions' energies are summed on it by tetrahedra, which have no smearing but converge more slowly with the k-mesh. The density, the spin and orbital moments and the elements' shares have a Gaussian smearing of 0.1 eV. The PAW data and the cutoff, of 561 eV, are the defaults of the DFT code."]}, "run_times": {"this_property": ["r²SCAN single point (5 atoms, 512 k-points, spin-polarised): 16 s on 4 vCPUs (Intel Xeon).", "NumPy and SciPy, dipolar sum over the spin density: 2 s on 4 vCPUs (Intel Xeon).", "r²SCAN single point with force-theorem magnetic anisotropy, continued from the converged state, 2 runs (5 atoms, 512 k-points, spin-polarised): 31 s and 96 s (4,096-point k-mesh for the non-self-consistent bands) on 4 vCPUs (Intel Xeon).", "Together these used 9.7 vCPU-minutes."]}}